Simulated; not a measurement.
{"formula": "Sr2ZnP2", "space_group": "Cmc2_1", "property": "point defect", "of": {"defect": "interstitial P"}, "method": {"name": "HSE06 supercell at one k-point, with the atoms held where r²SCAN+rVV10 left them after a search in PBEsol, and corrected for its size", "program": "VASP 6.6.1, with our DFT code for the band gap and the permittivities, and pydefect 0.10.1 for the correction"}, "notes": ["Charges from +3 to −3 were calculated, in a supercell of 50 atoms whose images lie 11.1 Å apart. There, at one mean-value k-point, away from Γ, VASP relaxed 21 defect structures with PBEsol, and then, with r²SCAN+rVV10, the best at each charge that the defect held. A relaxation stops, often at its first step in the second functional, once it is predicted to gain under 4 meV more in the first or 8 meV in the second, and that gain is counted. One that runs out of steps may have up to 50 meV left. The size correction (after Kumagai and Oba) uses a static permittivity of 14.3 to 18.2 by axis.", "Only its likeliest places were calculated, so a lower one may have been missed. Only the nearest neighbours are listed, so longer bonds may be left out.", "The remaining notes are on the crystal's structure and ground state.", "The gap in r²SCAN+rVV10 is typically 20 to 30% too narrow, by our tests."], "values": {"host_band_gap_eV": 1.54, "stable_charges": [1, -1], "transition_levels": [{"charges": "+1/-1", "above_valence_band_eV": 0.74, "below_conduction_band_eV": 0.81}]}, "structure": {"cell": {"a": 4.197, "b": 16.093, "c": 7.395}, "sites": [["Sr", "4a", 0, 0.0348, 0], ["Sr", "4a", 0, 0.2064, 0.3281], ["Zn", "4a", 0, 0.4054, 0.1412], ["P", "4a", 0, 0.165, 0.7215], ["P", "4a", 0, 0.4385, 0.7982]], "relaxed_in": "r²SCAN+rVV10", "starting_structure": "a calculated one from the Alexandria database"}, "ground_state": {"method": "r²SCAN+rVV10", "program": "our DFT code", "energy_above_hull_meV_per_atom": 0, "magnetic_order": "none"}, "notes_on_the_results": {"notes": ["VASP then ran HSE06 on five of the defect's structures and on the perfect cell, with the atoms held. Those are the states that were stable in r²SCAN or might become so, and the hybrid hasn't tested any other charge. The valence-band top is the perfect cell's highest level, moved by r²SCAN's step from its k-point to the true top, and the gap of 1.5 eV is HSE06's by our DFT code.", "As the Fermi level rises through the gap, the defect's charge goes from +1 to −1. (+1/−1) lies 0.74 eV above the valence-band top and 0.81 eV below the conduction-band bottom. It takes more than one electron at once (negative U), and there the charge 0 lies 0.12 eV higher.", "Counting from the valence-band top, the study from r²SCAN+rVV10's energies, in the same gap, has (+1/−1) at 0.72 eV.", "At a charge of −1, it has 1 P at 2.15 Å. At a charge of +1, it has 2 P at 2.22 to 2.29 Å."], "on_the_method": {"known_error": "This sort of defect wasn't checked systematically, but donors' levels deeper than 0.1 eV were 0.3 eV from measured ones on average, and anion vacancies' 0.5 eV."}}, "run_times": {"this_property": ["Our DFT code, r²SCAN single point, 2 runs (10 atoms): 15 s (160 k-points) and 18 s (48 k-points) on 4 vCPUs (AMD EPYC).", "Our DFT code, r²SCAN single point with band energies, 2 runs (10 atoms, 48 k-points): 11 s (bands at 8 k-points) and 24 s (bands at 66 k-points) on 4 vCPUs (AMD EPYC).", "Our DFT code, HSE06 single point (10 atoms, 80 k-points): 48 s on 16 vCPUs (AMD EPYC).", "Our DFT code, r²SCAN single point with band energies (10 atoms, 80 k-points, bands at 4 k-points): 19 s on 4 vCPUs (Intel Xeon).", "Our DFT code, r²SCAN DFPT Γ-point phonons, permittivity and Born charges with their ground state (10 atoms, 120 k-points, 540-point k-mesh for the density and further k-points of its own for the field's response): 68 s on 16 vCPUs (AMD EPYC).", "pydefect, finite-size charge corrections, 30 runs: 2 to 4 s each on 4 vCPUs, summing to 68 s.", "Its runs, timed or not, include those on the perfect crystal, and the semilocal search for the defect's structures."]}}